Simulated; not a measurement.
{"formula": "InPO4", "space_group": "Pnma", "property": "elastic stiffness", "method": {"name": "r²SCAN, from the stresses under strains of about 1% with the atoms relaxed, at 0 K", "program": "dft", "known_error": "In our tests of r²SCAN on semiconductors and insulators without moments, the bulk modulus was typically 6% from the measured one (167 crystals), and the shear modulus 4%, mostly too high (57)."}, "notes": ["The constants are the independent ones, in Voigt's notation, with x along a and y in the plane of a and b.", "The first three moduli are a polycrystal's, as Hill's means of Reuss's and Voigt's bounds, and they give the sound speeds and the Debye temperature. The hydrostatic bulk modulus is a single crystal's, in the limit of zero pressure. The minimum conductivity is Cahill's estimate of what vibrations alone would carry in the same solid fully disordered, at high temperature, and isn't the crystal's.", "An elastically stable crystal can still have unstable vibrations.", "The remaining notes are on the crystal's structure and ground state.", "A real form can lie above another if it is made at high pressure or temperature. DFT can also misrank two forms, as r²SCAN puts rutile above anatase, and hcp Co above bcc.", "The gap in r²SCAN is typically 20 to 30% too narrow, by our tests."], "structure": {"cell": {"a": 8.926, "b": 6.923, "c": 4.829}, "sites": [["In", "4a", 0, 0, 0], ["P", "4c", 0.1774, 0.25, 0.4822], ["O", "4c", 0.1219, 0.25, 0.7877], ["O", "4c", 0.3527, 0.25, 0.4611], ["O", "8d", 0.1256, 0.0639, 0.3459]], "relaxed_in": "r²SCAN", "starting_structure": "a calculated one from the Materials Project"}, "values": {"bulk_modulus_GPa": 104, "shear_modulus_GPa": 55.4, "young_modulus_GPa": 141, "poisson_ratio": 0.27, "elastically_stable": true, "elastic_constants_GPa": {"C11": 224, "C12": 81.5, "C13": 82.1, "C22": 172, "C23": 53.5, "C33": 139, "C44": 59.6, "C55": 50.3, "C66": 65.4}, "density_g_per_cm3": 4.67, "hydrostatic_bulk_modulus_GPa": 100, "bulk_modulus_bounds_GPa": [100, 108], "shear_modulus_bounds_GPa": [54.6, 56.2], "universal_anisotropy_index": 0.22, "bulk_over_shear_modulus": 1.88, "young_moduli_along_x_y_z_GPa": [159, 138, 104], "linear_compressibilities_along_x_y_z_per_TPa": [1.29, 3.62, 5.05], "longitudinal_sound_speed_km_per_s": 6.17, "transverse_sound_speed_km_per_s": 3.44, "mean_sound_speed_km_per_s": 3.84, "debye_temperature_K": 493, "minimum_lattice_thermal_conductivity_W_per_m_K": 1.4}, "measured": ["Measured on InPO4 (Cmcm): bulk modulus 97 GPa (powder, synchrotron XRD in a diamond anvil cell).", "Measured on InPO4 (orthorhombic, Cmcm): density 4.828 g/cm³.", "Measured on InPO4 (Cmcm): density 4.9 g/cm³.", "Measured on InPO4 (orthorhombic, Cmcm): density 4.9 g/cm³ (298 K)."], "ground_state": {"method": "r²SCAN", "program": "dft", "energy_above_hull_meV_per_atom": 6, "magnetic_order": "none"}, "notes_on_the_results": {"notes": ["The remaining notes are on the crystal's structure and ground state.", "The crystal lies 6 meV per atom above another structure of this formula, a measured one (COD 2310636) in space group Cmcm."]}, "run_times": {"this_property": ["r²SCAN relaxation in a fixed cell for the elastic constants, 3 runs (24 atoms, 72 k-points): from 3 s (5 steps) to 4 s (6 steps) on one H100 GPU, summing to 11 s.", "r²SCAN relaxation in a fixed cell for the elastic constants, 4 runs (24 atoms, 72 k-points): from 17 s to 38 s (both of those: 6 steps) on 16 vCPUs, summing to 96 s.", "Together these used 26 vCPU-minutes and 11 s of an H100."]}}